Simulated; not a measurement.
{"material": "amorphous SiO₂/largely crystalline HfO₂ with an oxide layer of 75% Sn and 25% Sr", "family": "dipole layers between amorphous silica and largely crystalline hafnia", "design": {"dopant": "Sr", "codopant": "Sn", "share": 75}, "added_cations_1e14_per_cm2": {"Sn": 5.44, "Sr": 1.81}, "method": "Learned potentials made this structure. NEP89 quenched the two films, and PET-MAD relaxed them, and then, with every mass set to 25 u, melted the middle of the stack at 5000 K, held it at 3200 K for 4.5 ps, cooled it to 1400 K in 9 ps and then to 100 K, and relaxed it. r²SCAN at 500 eV (PAW, Γ point, dipole correction) then relaxed it for up to 12 steps, towards 0.12 eV/Å. Atoms tagged 0 stayed where the potentials put them, and those tagged 2 moved as one body. The undoped stacks' and crystalline oxides' values were calculated beforehand in the DFT code, with the same PAW files. A threshold shift is the vacuum step of a blank, which is the same stack with a layer of HfO₂, less this stack's.", "check_against_measurements": "This method missed its check: for six elements, differences between mean shifts were 0.32 V off, where 0.25 was allowed and predicting no change gives 0.44. That supports a large change's direction, and not its size. The other quantities are unchecked. No measured shift was compared for Sn. Measured with Sr alone, in other stacks: the most negative of five caps of unknown dose (Kirsch et al., Applied Physics Letters, 2008), whose shifts were 0.25 to 0.6 V in size (Sivasubramani et al., VLSI Symposium 2007).", "limits": "There is no silicon channel, gate metal or fixed charge, and the layer was put at the interface by hand. The potentials have no explicit long-range electrostatics. PET-MAD's energies favour large dipoles more than r²SCAN's do, so it probably exaggerates differences between layers. The slab's free faces can set its gap. The melt's height is fixed by an assumed volume for each oxide, which the added thickness mostly repeats.", "note": "This is one small glass. Its step scatters from glass to glass by 0.6 to 1.2 V, depending on the layer, so only the mean of many is a prediction. A state's shares are as the DFT code divides it among the atoms, and another division would give other shares.", "zero_of_the_shifts": "The blank only adds HfO₂ to HfO₂, which should shift nothing, yet its vacuum step lies 0.26 ± 0.05 V from that of the stack with no layer, for an unknown cause. So the zero of these shifts is unsure by about that much, and those from the blank were mostly more negative than the measured ones.", "threshold_shift_of_all_cells_V": {"mean": -0.288, "standard_error": 0.073, "cells": 123, "mean_from_the_stack_with_no_layer": -0.022}, "r2SCAN": {"vacuum_step_hafnia_less_silica_eV": -0.388, "slab_gap_eV": 2.335, "highest_filled_state_shares": {"O": 0.95, "Si": 0.0, "Hf": 0.05, "Sn": 0.0, "Sr": 0.0}, "lowest_empty_state_shares": {"O": 0.56, "Si": 0.06, "Hf": 0.04, "Sn": 0.33, "Sr": 0.01}, "threshold_shift_V": -0.628, "largest_force_left_eV_per_angstrom": 0.06, "dopants": {"Sn": {"effective_coordination_number": 4.78, "oxygen_bond_angstrom": 2.012, "share_of_its_oxygens_on_Si": 0.45, "share_of_its_oxygens_on_Hf": 0.66}, "Sr": {"effective_coordination_number": 5.79, "oxygen_bond_angstrom": 2.58, "share_of_its_oxygens_on_Si": 0.27, "share_of_its_oxygens_on_Hf": 0.73}}, "Si_O_Si_bridges": 39, "oxygens_on_one_Si": 18, "O_O_bonds": 0}, "structure_from_the_learned_potentials": {"cell_angstrom": [10.5, 10.5, 30.0], "elements": "O Si O O O Si Si Si Si O O Si O O O O Si O O O O O O Si O Si O O O O O Si O O O O Si O O Si O O Si O Si Si O O O Si Si Si Si O Si Si O Si O O O Si Si O O O O O O O O O O Hf O O O Hf Hf Hf O O O Hf O O O O Hf Hf Hf Hf O Hf Hf O O O O O Hf Hf O O O Hf Hf Hf O O O O O O O Hf O O O O O O O Hf O O Hf Hf Hf O O Hf O O O O Hf O O O O O O Hf O O O O Sn O O O O Sn Sn O Sr O O O Sn O Sn O Sn Sr", "tags": "1001110111111100000110001101011101111010101110000101000111010000011100012222111221212111111121221122212122212222111211122112121221112211221122121111111111111111111111", "positions_angstrom": [[1.875, 2.187, 10.873], [4.524, 10.298, 6.159], [1.972, 4.996, 6.705], [3.196, 10.499, 10.14], [4.84, 6.518, 9.39], [0.04, 8.904, 16.76], [3.104, 3.962, 7.275], [2.574, 7.063, 12.505], [3.023, 1.086, 11.353], [0.535, 8.474, 10.745], [10.375, 4.143, 10.904], [0.32, 8.607, 12.347], [0.757, 9.861, 15.638], [7.796, 4.566, 11.369], [4.598, 0.019, 7.797], [3.506, 0.895, 5.496], [0.924, 6.164, 7.17], [7.426, 4.479, 6.552], [9.435, 8.549, 8.869], [3.949, 7.413, 11.776], [7.679, 0.53, 12.263], [1.912, 10.171, 7.101], [0.801, 6.593, 8.739], [9.848, 1.529, 6.503], [10.107, 10.042, 12.551], [4.533, 6.893, 16.108], [3.828, 8.836, 5.935], [9.934, 1.955, 12.064], [4.62, 3.964, 6.608], [2.446, 6.059, 13.824], [6.45, 6.868, 11.401], [10.332, 7.488, 9.684], [3.237, 8.404, 8.454], [1.588, 2.312, 15.505], [4.855, 7.954, 14.872], [6.256, 5.126, 13.429], [0.687, 2.946, 11.666], [7.57, 10.186, 7.752], [5.659, 7.145, 17.255], [2.565, 8.672, 6.979], [5.259, 10.057, 13.445], [9.697, 3.078, 6.91], [6.402, 5.287, 11.867], [3.751, 10.435, 15.591], [5.035, 9.539, 14.929], [2.15, 1.126, 6.379], [9.974, 0.565, 7.816], [9.91, 5.659, 6.786], [6.497, 2.114, 7.139], [4.772, 4.907, 9.484], [7.138, 0.727, 6.569], [9.151, 0.544, 11.685], [8.919, 4.444, 7.258], [8.658, 4.427, 8.877], [4.135, 9.626, 9.082], [9.014, 4.881, 10.357], [5.298, 8.964, 10.024], [5.142, 7.473, 10.663], [6.092, 4.233, 8.754], [1.256, 3.671, 13.022], [2.488, 2.455, 7.275], [8.942, 10.105, 8.634], [6.124, 3.7, 7.211], [1.508, 7.546, 6.496], [8.492, 1.073, 5.724], [9.322, 6.458, 10.427], [8.991, 0.279, 10.111], [1.511, 6.217, 11.594], [3.309, 4.565, 8.74], [6.03, 0.002, 5.623], [0.724, 1.404, 5.646], [5.099, 4.61, 11.069], [3.606, 2.713, 22.686], [5.356, 3.829, 22.967], [0.11, 5.239, 22.486], [5.35, 5.2, 24.436], [9.806, 4.927, 14.553], [6.827, 0.098, 20.364], [7.186, 5.206, 20.356], [7.109, 1.246, 24.077], [7.107, 10.49, 22.495], [0.492, 7.36, 16.848], [1.855, 10.45, 24.449], [5.859, 3.896, 14.965], [7.104, 7.963, 22.678], [5.321, 9.124, 20.848], [3.404, 6.957, 19.322], [6.061, 10.074, 16.076], [1.954, 6.31, 17.914], [3.36, 0.31, 20.411], [10.293, 1.931, 20.47], [1.686, 3.183, 17.77], [3.595, 5.24, 22.486], [7.33, 2.717, 17.563], [8.86, 3.828, 22.97], [8.853, 5.203, 24.437], [1.809, 4.356, 20.87], [5.365, 4.061, 20.848], [8.862, 10.45, 24.447], [5.357, 10.451, 24.45], [5.354, 9.081, 22.977], [3.781, 5.194, 20.335], [3.604, 10.489, 22.493], [3.102, 7.316, 16.652], [0.109, 2.713, 22.688], [3.6, 6.491, 24.071], [1.857, 3.83, 22.974], [0.122, 8.74, 20.117], [0.108, 10.491, 22.489], [0.103, 7.965, 22.681], [5.36, 2.393, 24.497], [1.849, 7.644, 24.501], [0.352, 4.88, 18.329], [5.699, 6.42, 20.069], [8.516, 1.296, 16.649], [3.608, 1.244, 24.077], [8.82, 6.332, 20.207], [9.203, 3.724, 20.85], [7.651, 3.942, 15.979], [1.859, 2.393, 24.504], [5.355, 7.641, 24.499], [1.901, 9.272, 20.856], [7.542, 4.322, 18.632], [7.102, 6.494, 24.066], [4.137, 2.982, 14.295], [7.099, 5.239, 22.482], [4.623, 0.856, 17.382], [8.855, 9.081, 22.973], [0.109, 1.242, 24.077], [1.759, 1.432, 20.613], [4.474, 5.349, 15.54], [2.644, 4.167, 14.651], [7.111, 2.714, 22.683], [8.85, 7.643, 24.498], [4.103, 9.79, 18.592], [8.556, 1.109, 20.087], [1.853, 9.081, 22.974], [3.602, 7.964, 22.687], [5.147, 1.193, 20.502], [3.034, 4.508, 18.596], [1.853, 5.201, 24.448], [8.858, 2.394, 24.504], [8.883, 9.139, 20.923], [0.103, 6.495, 24.071], [1.863, 4.695, 16.362], [1.842, 8.474, 12.97], [0.89, 6.978, 19.68], [6.828, 2.43, 13.937], [2.043, 0.538, 14.753], [3.032, 1.697, 18.083], [8.93, 8.751, 16.382], [5.49, 2.649, 16.718], [4.515, 1.734, 11.5], [5.146, 8.053, 19.052], [0.277, 5.695, 13.116], [7.027, 9.064, 18.834], [8.952, 5.918, 16.805], [2.448, 0.625, 12.827], [9.907, 7.481, 13.053], [0.118, 2.337, 18.606], [0.017, 5.263, 20.322], [6.484, 0.955, 18.328], [7.73, 10.058, 17.242], [0.065, 9.528, 18.282], [5.924, 1.246, 12.743], [9.218, 2.577, 14.612]]}, "structure_after_r2SCAN": {"cell_angstrom": [10.5, 10.5, 30.0], "elements": "O Si O O O Si Si Si Si O O Si O O O O Si O O O O O O Si O Si O O O O O Si O O O O Si O O Si O O Si O Si Si O O O Si Si Si Si O Si Si O Si O O O Si Si O O O O O O O O O O Hf O O O Hf Hf Hf O O O Hf O O O O Hf Hf Hf Hf O Hf Hf O O O O O Hf Hf O O O Hf Hf Hf O O O O O O O Hf O O O O O O O Hf O O Hf Hf Hf O O Hf O O O O Hf O O O O O O Hf O O O O Sn O O O O Sn Sn O Sr O O O Sn O Sn O Sn Sr", "tags": "1001110111111100000110001101011101111010101110000101000111010000011100012222111221212111111121221122212122212222111211122112121221112211221122121111111111111111111111", "positions_angstrom": [[1.84, 2.154, 10.836], [4.524, 10.298, 6.159], [1.972, 4.996, 6.705], [3.157, 10.483, 10.088], [4.874, 6.512, 9.37], [0.02, 8.704, 16.63], [3.104, 3.962, 7.275], [2.552, 6.996, 12.49], [2.992, 1.054, 11.309], [0.524, 8.442, 10.768], [10.34, 4.075, 10.872], [0.292, 8.547, 12.372], [0.719, 9.677, 15.509], [7.77, 4.561, 11.345], [4.598, 0.019, 7.797], [3.506, 0.895, 5.496], [0.924, 6.164, 7.17], [7.426, 4.479, 6.552], [9.435, 8.549, 8.869], [3.889, 7.378, 11.712], [7.606, 0.416, 12.162], [1.912, 10.171, 7.101], [0.801, 6.593, 8.739], [9.848, 1.529, 6.503], [10.051, 9.975, 12.566], [4.534, 6.721, 15.969], [3.828, 8.836, 5.935], [9.907, 1.889, 12.071], [4.62, 3.964, 6.608], [2.492, 5.962, 13.788], [6.412, 6.857, 11.442], [10.323, 7.478, 9.689], [3.237, 8.404, 8.454], [1.601, 2.145, 15.373], [4.834, 7.766, 14.711], [6.272, 5.046, 13.432], [0.646, 2.89, 11.642], [7.57, 10.186, 7.752], [5.667, 6.976, 17.103], [2.565, 8.672, 6.979], [5.228, 9.932, 13.314], [9.697, 3.078, 6.91], [6.387, 5.266, 11.877], [3.735, 10.225, 15.465], [5.017, 9.353, 14.782], [2.15, 1.126, 6.379], [9.974, 0.565, 7.816], [9.91, 5.659, 6.786], [6.497, 2.114, 7.139], [4.773, 4.905, 9.484], [7.138, 0.727, 6.569], [9.112, 0.482, 11.684], [8.919, 4.444, 7.258], [8.658, 4.427, 8.877], [4.135, 9.626, 9.082], [9.005, 4.867, 10.361], [5.288, 8.96, 10.028], [5.13, 7.463, 10.66], [6.092, 4.233, 8.754], [1.24, 3.608, 12.988], [2.488, 2.455, 7.275], [8.942, 10.105, 8.634], [6.124, 3.7, 7.211], [1.508, 7.546, 6.496], [8.492, 1.073, 5.724], [9.313, 6.443, 10.416], [9.019, 0.28, 10.096], [1.454, 6.164, 11.611], [3.309, 4.565, 8.74], [6.03, 0.002, 5.623], [0.724, 1.404, 5.646], [5.077, 4.605, 11.069], [3.605, 2.52, 22.545], [5.355, 3.637, 22.827], [0.108, 5.047, 22.345], [5.348, 5.008, 24.296], [9.774, 4.835, 14.565], [6.875, -0.135, 20.225], [7.171, 4.997, 20.231], [7.108, 1.054, 23.936], [7.106, 10.297, 22.354], [0.504, 7.174, 16.705], [1.854, 10.257, 24.308], [5.929, 3.729, 14.932], [7.103, 7.771, 22.537], [5.332, 8.907, 20.703], [3.39, 6.779, 19.207], [6.061, 9.87, 15.916], [1.96, 6.139, 17.793], [3.38, 0.101, 20.283], [10.302, 1.783, 20.296], [1.697, 3.002, 17.633], [3.594, 5.048, 22.345], [7.386, 2.458, 17.485], [8.859, 3.635, 22.83], [8.852, 5.01, 24.297], [1.783, 4.153, 20.722], [5.355, 3.862, 20.711], [8.861, 10.258, 24.306], [5.356, 10.258, 24.31], [5.353, 8.888, 22.837], [3.787, 5.002, 20.201], [3.602, 10.296, 22.353], [3.107, 7.138, 16.524], [0.108, 2.52, 22.547], [3.599, 6.299, 23.93], [1.856, 3.638, 22.833], [0.12, 8.595, 20.008], [0.107, 10.298, 22.349], [0.102, 7.772, 22.54], [5.359, 2.2, 24.356], [1.848, 7.451, 24.36], [0.37, 4.719, 18.196], [5.686, 6.202, 19.887], [8.537, 1.043, 16.502], [3.607, 1.051, 23.936], [8.791, 6.126, 19.982], [9.194, 3.553, 20.714], [7.711, 3.737, 15.936], [1.858, 2.2, 24.363], [5.353, 7.448, 24.358], [1.922, 9.077, 20.718], [7.522, 4.066, 18.545], [7.1, 6.301, 23.926], [4.216, 2.809, 14.19], [7.098, 5.046, 22.341], [4.64, 0.651, 17.237], [8.854, 8.888, 22.833], [0.108, 1.049, 23.937], [1.753, 1.221, 20.382], [4.489, 5.157, 15.456], [2.725, 4.02, 14.542], [7.11, 2.522, 22.542], [8.849, 7.45, 24.357], [4.097, 9.597, 18.448], [8.581, 0.934, 19.903], [1.851, 8.888, 22.833], [3.601, 7.771, 22.546], [5.175, 0.963, 20.339], [3.042, 4.326, 18.466], [1.852, 5.008, 24.307], [8.857, 2.201, 24.363], [8.848, 8.96, 20.775], [0.101, 6.302, 23.93], [1.895, 4.514, 16.23], [1.823, 8.403, 12.994], [0.845, 6.828, 19.546], [6.901, 2.328, 13.837], [2.023, 0.35, 14.668], [3.052, 1.527, 17.859], [8.917, 8.512, 16.245], [5.556, 2.431, 16.614], [4.494, 1.678, 11.447], [5.139, 7.862, 18.912], [0.293, 5.642, 13.197], [7.04, 8.822, 18.683], [8.901, 5.765, 16.854], [2.409, 0.545, 12.75], [9.901, 7.415, 13.088], [0.083, 2.193, 18.424], [0.006, 5.096, 20.186], [6.506, 0.7, 18.189], [7.723, 9.821, 17.09], [0.038, 9.327, 18.149], [5.88, 1.17, 12.714], [9.321, 2.446, 14.605]]}, "run_times": ["melt and quench of 2 cells with the learned potential PET-MAD, 64 runs (166 atoms): 2,169 to 5,450 s each on 4 vCPUs (AMD EPYC, Intel Xeon).", "r²SCAN relaxation, 127 runs (166 atoms): 110 to 1,096 s each on 16 vCPUs (AMD EPYC, Intel Xeon).", "HSE06 single point, 4 runs (166 atoms): 696 to 1,161 s each on 16 vCPUs (Intel Xeon)."]}